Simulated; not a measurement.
{"formula": "La2SnBi4", "space_group": "I4/mmm", "property": "relaxed structure and formation energy", "method": {"name": "r²SCAN+rVV10", "program": "dft"}, "notes": ["A learned potential took the relaxation's first steps, and DFT finished it. No distortion of lower symmetry was looked for, except any that an order of spins or orbitals brings, so the crystal may be unstable against one.", "The values with spin–orbit coupling rest on a further run, with no atom moved. All the others leave it out.", "The hull is built from a list of measured and predicted phases of these elements, in the same method. Most of those were relaxed by a learned potential and then loosely by DFT, which in a few left the potential's cell as it was.", "Without spin–orbit coupling, which lowers free atoms of Tl, Pb, Bi and Po, the cohesive energy is too high.", "The states at the Fermi level are averaged over about 0.1 eV.", "The formation energy is relative to double hcp La, grey Sn and rhombohedral Bi.", "Our list of phases has no other structure of this formula, so none was compared."], "values": {"formation_energy_eV_per_atom": -0.652, "energy_above_hull_meV_per_atom": 108, "cohesive_energy_eV_per_atom": 3.81, "band_gap_eV": 0.0, "states_at_fermi_level_per_eV_per_atom": 0.59, "unenhanced_sommerfeld_coefficient_mJ_per_K2_per_mol_of_atoms": 1.39, "density_g_per_cm3": 8.9, "volume_Å3_per_atom": 32.84, "magnetic_order": "none", "formation_energy_with_spin_orbit_eV_per_atom": -0.658, "band_gap_with_spin_orbit_eV": 0.0, "states_at_fermi_level_with_spin_orbit_per_eV_per_atom": 0.58, "dimensions_of_bonding": 3, "is_polar": false, "nearest_neighbours_Å": {"La–Bi": 3.41, "Sn–Bi": 3.41}, "neighbours": {"La": "8 Bi at 3.41 Å and 2 Sn at 3.49 Å", "Sn": "8 Bi at 3.41 Å and 4 La at 3.49 Å", "Bi": "2 Sn at 3.41 Å, 4 La at 3.41 Å and 4 Bi at 3.49 Å"}, "lowest_mixture_of_other_formulas": [{"formula": "LaBi2", "space_group": "C2/m", "share_of_atoms": 0.857, "formation_energy_eV_per_atom": -0.887, "structure_is_from": "our own calculations"}, {"formula": "Sn", "share_of_atoms": 0.143}], "energy_above_that_mixture_meV_per_atom": 108}, "structure": {"cell": {"a": 6.984, "c": 9.428}, "sites": [["La", "4c", 0, 0.5, 0], ["Sn", "2a", 0, 0, 0], ["Bi", "8f", 0.25, 0.25, 0.25]], "relaxed_in": "r²SCAN+rVV10", "before_relaxation": {"source": "a calculated one from the Alexandria database", "space_group": "I4/mmm", "cell": {"a": 7.05, "c": 9.488}, "sites": [["La", "4c", 0, 0.5, 0], ["Sn", "2a", 0, 0, 0], ["Bi", "8f", 0.25, 0.25, 0.25]]}}, "notes_on_the_results": {"notes": ["No lower state came from starting with parallel or opposed spins."], "on_the_method": {"known_error": "On compounds with a large volume per atom in our tests, it missed measured formation enthalpies by 0.06 eV per atom and volumes by 1.7% on average. Its competing phases and elements may have used any of our builds. Put on one zero, their energies agreed within 0.13 meV per atom in nine of ten, but about one magnetic run in fifty ended in another state."}}, "run_times": {"relaxation_and_ground_state": ["The learned potential PET-MAD, first guess at the structure, which DFT may not use (7 atoms): 17 s on 4 vCPUs (AMD EPYC).", "r²SCAN+rVV10 single point, 6 runs (7 atoms): from 6 s (5×5×5 k-mesh, light settings) to 14 s (5×5×5 k-mesh, spin-polarised, light settings) on 4 vCPUs (AMD EPYC), summing to 60 s.", "r²SCAN+rVV10 single point, 2 runs (14 atoms, 72 k-points, spin-polarised, light settings): 9 s each on 16 vCPUs (AMD EPYC).", "r²SCAN+rVV10 relaxation, 2 runs (7 atoms): 9 s (192 k-points, 4 steps) and 12 s (384 k-points, 5 steps) on 16 vCPUs (AMD EPYC).", "r²SCAN+rVV10 single point with band energies (7 atoms, 192 k-points, bands at 106 k-points): 8 s on 16 vCPUs (AMD EPYC).", "r²SCAN+rVV10 single point with density of states (7 atoms, 75 k-points, 600-point k-mesh for the density of states): 10 s on 4 vCPUs (Intel Xeon).", "r²SCAN+rVV10+SOC single point with density of states (7 atoms, 75 k-points, 600-point k-mesh for the density of states): 14 s on 16 vCPUs (AMD EPYC).", "Together these used 22 vCPU-minutes."]}}